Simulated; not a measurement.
{"formula": "Li3GaP2", "space_group": "Ibam", "property": "refractive index and optical absorption", "method": {"name": "r²SCAN by independent particles, moved to HSE06's gap, without excitons, local fields, phonons or spin–orbit coupling", "program": "dft", "known_error": "In our tests on 54 crystals with direct gaps over 1.2 eV, it missed the refractive index measured below the gap by 3% on average, while Abbe numbers were about a quarter too high, and absorption near the edge was often only half the measured."}, "notes": ["The onsets share the error of HSE06's gap. In our tests on 150 semiconductors to which it gave 1 to 4 eV, HSE06 missed the measured gap by 0.3 eV on average, and was up to about 1 eV too narrow in ionic ones.", "Coordinates of k are in the reciprocal axes of the conventional cell."], "caution": "Some of these results are doubtful; see the notes after them.", "values": {"refractive_index_at_long_wavelengths": 2.83, "electronic_permittivity": 8.01, "refractive_index_at_589_nm": 3.17, "refractive_index_at_589_nm_by_polarisation": {"along a": 3.03, "along b": 3.04, "along c": 3.43}, "birefringence_at_long_wavelengths": 0.297, "birefringence_at_589_nm": 0.392, "abbe_number": null, "onset_of_direct_absorption_at_1_per_μm_eV": 2.37, "onset_above_band_gap_eV": 1.32, "onset_of_direct_absorption_at_10_per_μm_eV": 2.86, "direct_absorption_at_589_nm_per_μm": 0.56, "efficiency_of_an_ideal_solar_cell_0.5_μm_thick_by_direct_absorption_percent": 7.8}, "structure": {"cell": {"a": 5.299, "b": 12.513, "c": 5.958}, "sites": [["Li", "4a", 0, 0, 0.25], ["Li", "8j", 0.2368, 0.1828, 0], ["Ga", "4b", 0.5, 0, 0.25], ["P", "8j", 0.2313, 0.3849, 0]], "relaxed_in": "r²SCAN", "starting_structure": "a calculated one, made by putting other elements into a structure from the Materials Project or the Crystallography Open Database and relaxing it with the learned potential PET-OMat"}, "ground_state": {"method": "r²SCAN", "program": "dft", "energy_above_hull_meV_per_atom": 78, "magnetic_order": "none"}, "notes_on_the_results": {"notes": ["Every transition is moved up by 0.35 eV, which makes the least direct gap 1.40 eV, as in HSE06. The band gap in HSE06 is 1.04 eV, and without phonons nothing is absorbed between the two.", "The transition across r²SCAN's least direct gap, at the zone-boundary point k = (0, 1, 0), is forbidden or nearly so: its Kane energy 2|p|²/m is under 0.01 eV. The first transition at that point whose mean Kane energy is 1 eV or more lies 1.76 eV higher.", "Direct absorption that is under 1 per μm, but can still matter in a thick piece, begins at the least direct gap of 1.40 eV.", "Some polarisation reaches 1 per μm at 2.28 eV, and at 2.42 eV all of them do, a spread of 0.14 eV. By axis, it is first reached at 2.32 eV along a, 2.28 eV along b and 2.42 eV along c.", "Up to 8 eV, the mean ε₂, smoothed by 0.1 eV, has a peak of 17 at 5.1 eV.", "Light of 589 nm lies above the direct gap, so the index there is the real part of a complex one, which we haven't tested and which can change fast with the wavelength. The mean index rises by 0.3344 from 656 to 486 nm, for an Abbe number of 6.5, which doesn't count, since the crystal absorbs at or near those wavelengths.", "Sunlight (AM1.5G) offers 46.0 mA/cm² above the band gap of 1.04 eV, of which a film 500 nm thick on a mirror, with no reflection at its front, absorbs 11.8 by direct transitions. With only the radiative loss of a perfect absorber with that gap, a film's efficiency would be 7.8%. With so indirect a gap a real film also absorbs with a phonon's help, as silicon does, and could be far more efficient.", "The remaining notes are on the crystal's structure and ground state.", "The crystal lies 78 meV per atom above another structure of this formula, one from our own calculations in space group Cmce.", "At its size, the gap in r²SCAN is typically 20 to 40% too narrow, by our tests, and can be under half the real one."]}, "run_times": {"this_property": ["HSE06 single point with band energies (12 atoms, 75 k-points, bands at 3 k-points): 18 s on 16 vCPUs (Intel Xeon).", "r²SCAN single point with independent-particle optics (12 atoms, 160 k-points, 80-point k-mesh for the optics, 73 bands, k·p interpolation between the k-points): 29 s on 4 vCPUs (AMD EPYC).", "r²SCAN single point with independent-particle optics (12 atoms, 160 k-points, 1 k-point for the optics, 17 empty bands): 7 s on 4 vCPUs (AMD EPYC).", "Together these used 7.2 vCPU-minutes."]}}